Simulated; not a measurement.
{"formula": "V(SO4)2", "space_group": "P1", "property": "refractive index and optical absorption", "method": {"name": "r²SCAN+U by independent particles, moved to HSE06's gap, without excitons, local fields, phonons or spin–orbit coupling", "program": "dft", "known_error": "We have no test on magnets, and in our tests on 54 other crystals with direct gaps over 1.2 eV, it missed the refractive index measured below the gap by 3% on average."}, "notes": ["HSE06 can hold up moments and open a false gap in a compound that is really a metal, as many with one d electron or a mixed valence are.", "The onsets share the error of HSE06's gap. In our tests on seven magnetic oxides of Ti or V, HSE06's gap was 0.9 to 2.2 eV wider than the measured one.", "Coordinates of k are in the reciprocal axes of the conventional cell.", "The remaining notes are on the crystal's structure and ground state.", "r²SCAN+U can choose the wrong magnetic order, or give one to a crystal that really has none.", "A U can give moments to a compound with one d electron that really has none, as it does the metal SrVO₃, and VO₂, whose ions really pair.", "With a U, an order of the d orbitals can distort a crystal far more than it really does."], "caution": "Some of these results are doubtful; see the notes after them.", "values": {"refractive_index_at_long_wavelengths": 1.93, "electronic_permittivity": 3.74, "refractive_index_at_589_nm": 2.08, "refractive_index_at_589_nm_by_polarisation": {"at 42° from a": 2.0, "at 38° from b": 2.06, "at 13° from c": 2.17}, "birefringence_at_long_wavelengths": 0.127, "birefringence_at_589_nm": 0.175, "abbe_number": null, "onset_of_direct_absorption_at_1_per_μm_eV": 2.42, "onset_above_band_gap_eV": 0.02, "onset_of_direct_absorption_at_10_per_μm_eV": 3.25, "direct_absorption_at_589_nm_per_μm": 0, "efficiency_of_an_ideal_solar_cell_0.5_μm_thick_by_direct_absorption_percent": 13.5}, "structure": {"cell": {"a": 8.059, "b": 8.117, "c": 8.723, "alpha": 63.12, "beta": 62.57, "gamma": 60.45}, "sites": [["V", "1a", 0, 0, 0], ["V", "1a", 0.1971, 0.2179, 0.3953], ["V", "1a", 0.5061, 0.5152, 0.4827], ["S", "1a", 0.108, 0.8209, 0.6798], ["S", "1a", 0.3127, 0.6162, 0.186], ["S", "1a", 0.4012, 0.121, 0.686], ["S", "1a", 0.5992, 0.9053, 0.177], ["S", "1a", 0.8084, 0.4125, 0.6849], ["S", "1a", 0.8827, 0.3309, 0.1823], ["O", "1a", 0.0044, 0.3986, 0.5365], ["O", "1a", 0.0219, 0.3158, 0.2617], ["O", "1a", 0.0606, 0.0253, 0.5564], ["O", "1a", 0.0702, 0.8485, 0.8599], ["O", "1a", 0.1063, 0.7553, 0.1758], ["O", "1a", 0.2498, 0.0648, 0.858], ["O", "1a", 0.3196, 0.4112, 0.2318], ["O", "1a", 0.3213, 0.631, 0.3492], ["O", "1a", 0.3296, 0.7113, 0.6208], ["O", "1a", 0.3533, 0.108, 0.5409], ["O", "1a", 0.3553, 0.3364, 0.648], ["O", "1a", 0.3916, 0.0272, 0.2631], ["O", "1a", 0.4684, 0.6554, 0.0272], ["O", "1a", 0.6031, 0.0012, 0.6755], ["O", "1a", 0.6211, 0.9084, 0.0054], ["O", "1a", 0.6388, 0.699, 0.3101], ["O", "1a", 0.6802, 0.38, 0.6224], ["O", "1a", 0.6858, 0.339, 0.3286], ["O", "1a", 0.7121, 0.5986, 0.7162], ["O", "1a", 0.7426, 0.975, 0.1716], ["O", "1a", 0.8455, 0.2386, 0.8454], ["O", "1a", 0.8728, 0.49, 0.0226], ["O", "1a", 0.9626, 0.1341, 0.1516], ["O", "1a", 0.9904, 0.7234, 0.7039]], "relaxed_in": "r²SCAN+U (U = 1 eV on V)", "starting_structure": "a calculated one from the Materials Project"}, "ground_state": {"method": "r²SCAN+U", "program": "dft", "energy_above_hull_meV_per_atom": 27, "magnetic_order": "ferromagnetic"}, "notes_on_the_results": {"notes": ["Every transition is moved up by 1.43 eV, which makes the least direct gap 2.42 eV, as in HSE06. The band gap in HSE06 is 2.40 eV, and without phonons nothing is absorbed between the two.", "The transition across r²SCAN+U's least direct gap, at a point near k = (0.24, 0.24, −0.17), is weak: its Kane energy 2|p|²/m is 0.01 eV, as a mean over polarisations. No transition at that point up to 3.0 eV higher has a mean Kane energy of 1 eV.", "Some polarisation reaches 1 per μm at 2.42 eV, and at 2.50 eV all of them do, a spread of 0.08 eV. The first polarisation lies at 27° from c and the last at 34° from a, 83° apart.", "Up to 9 eV, the mean ε₂, smoothed by 0.1 eV, has 5 peaks, of which the lowest in energy and the most prominent are 0.84 at 2.7 eV, 2.9 at 3.7 eV, 2.5 at 4.6 eV and 2.4 at 6.5 eV.", "The mean index rises by 0.1945 from 656 to 486 nm, for an Abbe number of 5.5, which doesn't count, since the crystal absorbs at or near those wavelengths.", "Sunlight (AM1.5G) offers 7.5 mA/cm² above the band gap of 2.40 eV, of which a film 500 nm thick on a mirror, with no reflection at its front, absorbs 7.0. With only the radiative loss of a perfect absorber with that gap, a film's efficiency would be 13.5%. That is as uncertain as the absorption near the edge.", "The shift exceeds the gap that it corrects, so the strength of the absorption near the edge is uncertain. Where that absorption is strong, the index is uncertain too, even at long wavelengths. In a magnet one shift for all transitions is crude, and those within an ion's own shell, which colour many such crystals, are missing.", "The remaining notes are on the crystal's structure and ground state.", "The crystal's relaxation began in space group R3 with 33 atoms in the primitive cell, and didn't keep that symmetry.", "The crystal lies 27 meV per atom above another structure of this formula, one from the Materials Project in space group Pbca."]}, "run_times": {"this_property": ["HSE06 single point with band energies (33 atoms, 3×3×3 k-mesh, bands at 11 k-points, spin-polarised): 2.8 min on 16 vCPUs (AMD EPYC).", "r²SCAN+U single point with independent-particle optics (33 atoms, 144 k-points, 36-point k-mesh for the optics, 219 bands, k·p interpolation between the k-points, spin-polarised): 4.4 min on 16 vCPUs (AMD EPYC).", "r²SCAN+U single point with independent-particle optics (33 atoms, 144 k-points, 1 k-point for the optics, 57 empty bands, spin-polarised): 5.5 min on 16 vCPUs (AMD EPYC).", "Together these used 3.4 vCPU-hours."]}}